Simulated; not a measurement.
{"formula": "C16H14N2O", "space_group": "P2_1/m", "property": "band gap", "method": {"name": "HSE06, without phonons or spin–orbit coupling, but for the values that name the coupling", "program": "dft", "known_error": ""}, "notes": ["Coordinates of k are in the reciprocal axes of the conventional cell."], "structure": {"cell": {"a": 8.9, "b": 6.711, "c": 10.368, "beta": 97.2}, "sites": [["C", "2e", 0.0113, 0.25, 0.0566], ["C", "2e", 0.0317, 0.25, 0.3], ["C", "2e", 0.0419, 0.25, 0.828], ["C", "2e", 0.1057, 0.25, 0.9579], ["C", "2e", 0.2483, 0.25, 0.1688], ["C", "2e", 0.2609, 0.25, 0.0232], ["C", "2e", 0.3927, 0.25, 0.8473], ["C", "2e", 0.3868, 0.25, 0.5779], ["C", "2e", 0.7941, 0.25, 0.8984], ["C", "2e", 0.8112, 0.25, 0.6587], ["C", "2e", 0.8555, 0.25, 0.0287], ["C", "2e", 0.8846, 0.25, 0.7973], ["C", "4f", 0.3967, 0.0697, 0.7806], ["C", "4f", 0.3925, 0.071, 0.6462], ["H", "2e", 0.1241, 0.25, 0.3795], ["H", "2e", 0.1134, 0.25, 0.7508], ["H", "2e", 0.3826, 0.25, 0.4729], ["H", "2e", 0.672, 0.25, 0.8742], ["H", "2e", 0.7833, 0.25, 0.1052], ["H", "2e", 0.8955, 0.25, 0.5907], ["H", "4f", 0.0385, 0.6174, 0.6934], ["H", "4f", 0.2616, 0.6192, 0.361], ["H", "4f", 0.3962, 0.5694, 0.595], ["H", "4f", 0.4071, 0.5684, 0.835], ["O", "2e", 0.351, 0.25, 0.2578], ["N", "2e", 0.0964, 0.25, 0.1794], ["N", "2e", 0.3905, 0.25, 0.9829]], "relaxed_in": "r²SCAN+rVV10", "starting_structure": "a measured one from the Crystallography Open Database"}, "values": {"band_gap_eV": 2.41, "gap_type": "direct", "valence_top_at": "Γ", "conduction_bottom_at": "Γ", "least_direct_gap_eV": 2.41, "band_gap_with_spin_orbit_eV": 2.42}, "ground_state": {"method": "r²SCAN+rVV10", "program": "dft", "energy_above_hull_meV_per_atom": 185, "band_gap_eV": 1.64, "magnetic_order": "none"}, "notes_on_the_results": {"notes": ["The valence bands are as high at the zone-boundary point k = (0.5, 0, 0), to within 0.01 eV.", "The gap with spin–orbit coupling is HSE06's, plus the 0.01 eV that the coupling adds to the gap in r²SCAN on this structure."]}, "run_times": {"this_property": ["HSE06 single point with band energies (66 atoms, 18 k-points, bands at 6 k-points): 44 s on 32 vCPUs (AMD EPYC).", "r²SCAN single point, 2 runs (66 atoms): 4 s (18 k-points) and 12 s (72 k-points) on 16 vCPUs (AMD EPYC).", "r²SCAN single point with band energies, 2 runs (66 atoms, 18 k-points): 8 s (bands at 21 k-points) and 18 s (bands at 69 k-points) on 16 vCPUs (AMD EPYC).", "r²SCAN+SOC single point with band energies (66 atoms, 18 k-points, with a search for the band edges over many further k-points): 22 s on 16 vCPUs (AMD EPYC).", "Together these used 41 vCPU-minutes.", "Of these, the runs added for a study of the band edges with spin–orbit coupling (methods run: r²SCAN, r²SCAN+SOC) used 17 vCPU-minutes.", "A calculation may also rest on runs that weren't added for it."]}}